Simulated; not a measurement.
{"formula": "Sc2MnGe2", "space_group": "P4/mbm", "property": "Bader charges", "method": {"name": "r²SCAN, with Bader's analysis of the density", "program": "our DFT code", "known_error": "In our tests on over 100 crystals, our DFT code's and VASP's mean charges of an element differed by 0.01 e in the median, and by about 0.3 e at most, in perchlorates, where our DFT code's match a calculation with all the electrons."}, "notes": ["A Bader charge is not an oxidation state: in a salt it's usually smaller, and in an alloy it also counts how the atoms share the space.", "Our own script averages the atoms' charges, and gives any maximum of the density on a bond between two like atoms of a non-metal or metalloid to those atoms.", "Electrons between the atoms, as in an electride, count as an atom's unless the density has a maximum there.", "The remaining notes are on the crystal's structure and ground state.", "r²SCAN can give a metal moments that are too large, or that the real one lacks, and can choose the wrong order."], "values": {"mean_charges_e": {"Sc": 1.5, "Mn": 0.04, "Ge": -1.52}, "mean_basin_volumes_Å3": {"Sc": 11.8, "Mn": 18.5, "Ge": 24.4}}, "structure": {"cell": {"a": 6.706, "c": 4.038}, "sites": [["Sc", "4g", 0.1718, 0.6718, 0], ["Mn", "2b", 0, 0, 0.5], ["Ge", "4h", 0.3654, 0.8654, 0.5]], "relaxed_in": "r²SCAN", "starting_structure": "a calculated one from the Alexandria database"}, "ground_state": {"method": "r²SCAN", "program": "our DFT code", "energy_above_hull_meV_per_atom": 25, "magnetic_order": "antiferromagnetic"}, "run_times": {"this_property": ["Our DFT code, r²SCAN single point with Bader charges (10 atoms, 504 k-points, spin-polarised): 20 s on 16 vCPUs (AMD EPYC)."]}}